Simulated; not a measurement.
{"molecule": "CoCp(CO)(thf)", "what": "The cross section and rate for the ionisation of carbonyl(cyclopentadienyl)(tetrahydrofuran)cobalt by electrons, with its polarisability, in the gas", "formula": "C10H13CoO2", "ligands": {"Cp": "cyclopentadienyl", "CO": "carbonyl", "thf": "tetrahydrofuran"}, "about": "Each species is calculated as one molecule in vacuum, in its lowest form found. Molecules are chosen to fill series, and some have never been made.", "series": ["The ions of MCp(CO)(thf), in the gas", "The ions of CoCp(CO)L (L neutral), in the gas"], "method": {"structure": "The lowest form found of the neutral, a triplet, from starts that the learned potential OrbMol-v2 proposed. It was relaxed in ωB97X-D3(BJ), in PySCF.", "cross_section": "The binary-encounter-Bethe (BEB) model of Kim and Rudd (Phys. Rev. A 50, 3954), a formula with no fitted constant, on the binding and kinetic energies of Hartree–Fock orbitals from PySCF 2.15.1. Those are in def2-TZVP. The level with the largest share (64%) of the orbital that ωB97X-D3(BJ)'s ion lacks is moved to ωB97M-V's vertical ionisation energy, as is any that lies above that, and the others keep Hartree–Fock's energies, which are often too deep. The rates depend strongly on those levels, so they're rougher than the peak. It's the total over all the ions that a collision gives, but leaves out excitation followed by autoionisation. Orbitals of like energies are listed together. Atoms beyond Ne have that basis uncontracted, and SBKJC core potentials, after Huo and Kim (Chem. Phys. Lett. 319, 576). Ionisation from those cores is left out.", "on_G₀W₀'s_levels": "The same sum, on ωB97X-D3(BJ)'s orbitals in that basis, with their binding energies from PySCF's G₀W₀ (density-fitted, by analytic continuation), and with no level moved. Each estimates a band of the photoelectron spectrum, without spin–orbit coupling, though beyond about 20 eV a real band often breaks up into satellites. Levels that DFT puts deeper than 40 eV only keep DFT's energies, and are marked so. A level's make-up is Löwdin's, in the free atoms' orbitals. Each spin has levels of its own, which only roughly stand for the ion's multiplets.", "dipole_and_polarisability": "ωB97M-V without its VV10 term, in PySCF, with all electrons in x2c-TZVPPall and diffuse functions. The polarisability is the electronic part alone, from the dipole in small static fields."}, "checks_against_measurements": ["On 1 measured peak cross section of a transition metal's compound, BEB on Hartree–Fock's levels is off by 0.30 Å² (2.0%), but that is too few to judge. BEB on G₀W₀'s levels is off by 9.7%.", "The rates, and the cross sections away from the peak, aren't checked.", "On 23 measured first photoelectron bands of transition metals' compounds (mostly closed shells), G₀W₀ is off by a mean of 0.25 eV (2.6%) and at most 0.7 eV, which passes the limit of 5% that was set beforehand. Their deeper levels aren't checked.", "On 16 measured polarisabilities (of hydrides, halides, three metallocenes and OsO4), ωB97M-V is off by a mean of 0.31 Å³ (3.6%), which passes the limit of 6% that was set beforehand, as do its trends. It had no case like this one, so this counts as unchecked."], "doubts": ["Some of these results are doubtful; see the notes after them."], "vertical_ionisation_energy_eV": {"ωB97M-V": 6.31, "PBE0-D3(BJ)": 6.35, "r²SCAN-D4": 6.21, "B2GP-PLYP-D3(BJ)": 6.2}, "Hartree–Fock_orbitals_[binding_eV,kinetic_eV,electrons]": [[7.1, 115.9, 1], [7.3, 47.0, 1, "moved to the ionisation energy"], [7.7, 40.0, 1], [7.9, 48.6, 1], [8.3, 38.0, 1], [9.9, 146.3, 1], [11.3, 186.6, 1], [12.2, 54.1, 2], [12.8, 97.6, 1], [13.4, 80.0, 1], [13.5, 42.2, 1], [13.5, 63.9, 1], [13.6, 33.0, 2], [13.6, 36.3, 3], [13.6, 50.3, 1], [13.8, 95.1, 2], [14.0, 78.9, 1], [14.2, 43.6, 1], [14.3, 34.7, 3], [14.4, 54.2, 1], [14.5, 105.1, 1], [14.8, 48.0, 1], [14.9, 132.4, 1], [15.6, 84.0, 1], [15.9, 109.5, 1], [16.0, 38.5, 1], [16.1, 70.9, 1], [16.1, 78.1, 1], [16.3, 115.4, 1], [16.6, 51.8, 1], [16.7, 29.2, 1], [16.7, 33.1, 1], [16.9, 44.1, 2], [17.1, 52.4, 2], [18.2, 123.4, 1], [18.6, 27.2, 1], [18.7, 33.9, 1], [19.4, 34.5, 6], [19.5, 40.5, 2], [21.1, 70.0, 2], [22.7, 38.5, 3], [22.8, 41.3, 1], [25.4, 41.5, 4], [27.7, 39.8, 2], [29.5, 40.5, 2], [31.2, 38.0, 2], [38.3, 66.0, 2], [39.9, 77.3, 2], [74.7, 113.1, 3], [83.0, 115.7, 2], [84.0, 115.9, 1], [118.5, 59.8, 1], [125.7, 60.7, 1], [306.0, 436.0, 20], [560.6, 794.4, 4]], "BEB_cross_section_Å²": {"8 eV": 0.345, "10 eV": 1.3, "12 eV": 2.24, "15 eV": 4.09, "20 eV": 8.78, "30 eV": 17.0, "50 eV": 24.7, "70 eV": 27.0, "100 eV": 27.1, "200 eV": 22.6, "500 eV": 13.9, "1000 eV": 8.63}, "its_peak": {"eV": 85, "Å²": 27.3}, "BEB_rate_coefficient_for_Maxwellian_electrons_m³_per_s": {"kT = 2 eV": {"value": 1.5e-15, "with_the_methods'_highest_and_lowest_ionisation_energies": [1.4e-15, 1.5e-15]}, "kT = 3 eV": {"value": 7.5e-15, "with_the_methods'_highest_and_lowest_ionisation_energies": [7.5e-15, 7.7e-15]}, "kT = 5 eV": {"value": 3.8e-14, "with_the_methods'_highest_and_lowest_ionisation_energies": [3.7e-14, 3.8e-14]}, "kT = 10 eV": {"value": 1.8e-13, "with_the_methods'_highest_and_lowest_ionisation_energies": [1.8e-13, 1.8e-13]}}, "on_G₀W₀'s_levels": {"G₀W₀_levels_[binding_eV,kinetic_eV,electrons,make-up]": [[6.4, 96.7, 1, "67% C 2p, 22% Co 3d"], [6.7, 121.6, 1, "54% Co 3d, 35% C 2p"], [6.8, 160.3, 1, "75% Co 3d"], [7.2, 68.7, 1, "79% C 2p"], [7.7, 112.7, 1, "49% Co 3d, 43% C 2p"], [7.7, 128.1, 1, "58% Co 3d, 38% C 2p"], [8.2, 74.8, 1, "67% C 2p, 30% Co 3d"], [8.2, 184.1, 1, "84% Co 3d"], [8.7, 186.5, 2, "85% Co 3d"], [9.7, 118.9, 1, "41% Co 3d, 31% C 2p"], [10.0, 105.4, 1, "32% Co 3d, 29% O 2p"], [10.4, 139.4, 1, "57% Co 3d"], [10.7, 55.4, 1, "62% O 2p, 22% H 1s"], [12.5, 36.2, 5, "74% C 2p, 21% H 1s"], [12.6, 44.8, 2, "68% C 2p"], [12.7, 33.0, 2, "62% C 2p, 36% H 1s"], [13.0, 36.7, 6, "72% C 2p"], [13.1, 44.4, 1, "65% C 2p, 24% H 1s"], [13.4, 45.3, 1, "50% C 2p, 27% O 2p"], [13.5, 58.2, 1, "47% C 2p, 25% O 2p"], [14.7, 49.7, 1, "35% C 2p, 30% O 2p"], [14.8, 37.5, 2, "48% C 2p, 27% H 1s"], [14.8, 63.4, 1, "32% C 2p, 28% O 2p"], [15.0, 54.5, 4, "62% O 2p, 30% C 2p"], [15.5, 30.4, 2, "62% C 2p, 28% H 1s"], [15.6, 43.2, 2, "42% C 2p, 32% O 2p"], [16.8, 27.7, 2, "56% C 2p, 30% H 1s"], [17.3, 36.4, 5, "47% C 2p, 22% H 1s"], [17.6, 34.1, 2, "51% C 2p, 20% O 2p"], [17.7, 29.7, 1, "59% C 2p"], [18.2, 66.3, 2, "46% O 2p, 22% C 2s"], [20.4, 38.6, 2, "31% C 2p, 29% C 2s"], [20.4, 41.6, 2, "32% C 2s, 29% C 2p"], [21.7, 42.1, 4, "55% C 2s, 30% C 2p"], [24.4, 41.2, 2, "53% C 2s, 21% H 1s"], [25.8, 40.9, 3, "57% C 2s, 21% C 2p"], [26.2, 38.6, 1, "64% C 2s, 25% C 2p"], [32.5, 65.6, 2, "57% O 2s"], [33.9, 78.4, 2, "58% O 2s"], [65.8, 113.5, 3, "100% Co 3p", "DFT's"], [68.9, 114.8, 3, "99% Co 3p", "DFT's"], [103.9, 59.8, 1, "98% Co 3s", "DFT's"], [106.8, 60.3, 1, "98% Co 3s", "DFT's"], [280.0, 435.5, 20, "99% C 1s", "DFT's"], [524.2, 793.8, 4, "100% O 1s", "DFT's"]], "BEB_cross_section_Å²": {"8 eV": 0.353, "10 eV": 1.3, "12 eV": 2.4, "15 eV": 5.2, "20 eV": 11.4, "30 eV": 21.2, "50 eV": 29.9, "70 eV": 32.3, "100 eV": 32.1, "200 eV": 26.7, "500 eV": 16.4, "1000 eV": 10.1}, "its_peak": {"eV": 82, "Å²": 32.5}, "BEB_rate_coefficient_for_Maxwellian_electrons_m³_per_s": {"kT = 2 eV": 1.6e-15, "kT = 3 eV": 8.8e-15, "kT = 5 eV": 4.6e-14, "kT = 10 eV": 2.2e-13}, "agreement": "Its first level, at 6.42 eV, is 2% above ωB97M-V's vertical ionisation energy without its spin–orbit shift. Its peak is 19% above that on Hartree–Fock's levels, and its rate at kT = 3 eV is 18% above theirs."}, "in_ωB97M-V": {"dipole_moment_D": 5.53, "mean_polarisability_Å³": 21.9}, "atoms_in_ωB97X-D3(BJ)_Å": "Co 0.000 0.000 0.000; C 1.232 -1.122 1.455; C 1.060 -1.903 0.271; C 1.681 -1.206 -0.804; C 2.250 -0.008 -0.287; C 1.984 0.035 1.110; H 0.888 -1.387 2.455; H 0.567 -2.874 0.212; H 1.736 -1.539 -1.842; H 2.802 0.738 -0.859; H 2.281 0.831 1.794; C -0.453 1.748 0.155; O -0.558 2.880 0.306; C -3.856 -0.936 -2.047; C -2.919 -1.965 -2.684; C -1.812 -2.085 -1.640; O -1.760 -0.800 -0.989; C -2.867 0.025 -1.399; H -4.487 -1.412 -1.279; H -4.516 -0.436 -2.771; H -3.403 -2.930 -2.893; H -2.512 -1.576 -3.631; H -2.042 -2.849 -0.878; H -0.821 -2.298 -2.065; H -2.500 0.781 -2.115; H -3.256 0.540 -0.510", "notes_on_the_results": {"doubts": ["The methods disagree on the spin of CoCp(CO)(thf): the singlet is lower in B2GP-PLYP-D3(BJ), by up to 0.58 eV. The relaxed CoCp(CO)(thf) is taken as the triplet in every method.", "In the reference determinant of B2GP-PLYP-D3(BJ), CoCp(CO)(thf) is a mixture of spins (⟨S²⟩ is 2.51, against 2.00 for a pure triplet), which makes B2GP-PLYP-D3(BJ) less sure.", "In ωB97M-V, CoCp(CO)(thf)⁺ at the neutral's structure is a mixture of spins (⟨S²⟩ is 0.92, against 0.75 for a pure doublet), and no energy is corrected for that."]}, "run_times": ["ωB97X-D3(BJ) relaxations of a neutral species, with its vibrations, and its single points in four functionals and with spin–orbit coupling, and its ions at that structure, its Hartree–Fock orbitals and its dipole in small fields, in PySCF (26 atoms): 5,486 s on 16 vCPUs (AMD EPYC).", "ωB97X-D3(BJ) single points of a neutral and its cation, with the neutral's Hartree–Fock orbitals and G0W0 levels, in PySCF (26 atoms): 1,491 s on 16 vCPUs (Intel Xeon)."]}